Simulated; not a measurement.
{"formula": "ZrIr3Si2", "space_group": "C2/m", "property": "orbital make-up of the electronic states", "method": {"name": "r²SCAN, with Löwdin's projections of the states", "program": "our DFT code", "known_error": "In our tests on 61 crystals, our DFT code and VASP agreed within 0.05 eV on a centre and 1 point on a share nine times in ten, but another choice of orbitals often changes a share by 10 to 60% of itself, and typically moves a centre by 0.1 eV, or by 0.3 for an early metal's d and 0.7 for a metal's p."}, "notes": ["Our DFT code projects the states on free atoms' orbitals, made orthogonal by Löwdin's method, and our own script averages over energy, so counts and shares are approximate.", "A shell's centre is the mean energy of the middle 80% of its filled states, over all its element's atoms, and its marks are the means around their 10% and 90% points. Its count includes its share of the bonds, so a formally empty shell has one too.", "Energies are from the Fermi level, and states are counted down to −12 eV, or −17 for Zr 4d and Si 3p. A shell may have gaps between its marks, so its centre is a mean and needn't be a level. Weight in a distant band can pull a mark far out, and the centre too.", "Densities of states are of both spins, and are converged to about 5%, except beside narrow peaks and in dips. Those at the Fermi level are averaged over about 0.1 eV, so beside a steep edge they take in its tail.", "The rest of the states lies in shells that aren't named, such as most elements' outer s, or in no orbital, as between the atoms. Most metals' empty p shells aren't projected on, so their neighbours' counts and shares take in part of that weight.", "These states are calculated without spin–orbit coupling, which would split Ir 5d."], "structure": {"cell": {"a": 15.7, "b": 3.883, "c": 9.596, "beta": 108.63}, "sites": [["Zr", "2a", 0, 0, 0], ["Zr", "4i", 0.1555, 0, 0.6853], ["Ir", "2d", 0, 0.5, 0.5], ["Ir", "4i", 0.0376, 0, 0.3217], ["Ir", "4i", 0.2208, 0, 0.3889], ["Ir", "4i", 0.3222, 0, 0.044], ["Ir", "4i", 0.3811, 0, 0.8059], ["Si", "4i", 0.1973, 0, 0.1295], ["Si", "4i", 0.3634, 0, 0.5514], ["Si", "4i", 0.4592, 0, 0.2209]], "relaxed_in": "r²SCAN", "starting_structure": "a calculated one from the Alexandria database"}, "values": {"filled_shells": {"Zr 4d": {"electrons_per_atom": 2.9, "centre_eV": -2.74, "lower_mark_eV": -6.7, "upper_mark_eV": -0.5}, "Ir 5d": {"electrons_per_atom": 8.1, "centre_eV": -3.49, "lower_mark_eV": -6.3, "upper_mark_eV": -1.2}, "Si 3p": {"electrons_per_atom": 2.8, "centre_eV": -4.71, "lower_mark_eV": -7.5, "upper_mark_eV": -1.3}}, "states_at_the_fermi_level_per_eV_per_atom": 0.45, "mean_states_per_eV_per_atom_in_ranges_from_the_fermi_level": {"−1.5 to 0 eV": 0.63, "−0.3 to 0 eV": 0.44, "0 to 0.3 eV": 0.32, "0 to 1.5 eV": 0.38}, "shares_at_the_fermi_level_percent": {"Ir 5d": 49, "Zr 4d": 24, "Si 3p": 15, "the rest": 12}, "states_at_the_fermi_level_per_eV_per_atom_of_its_element": {"Zr 4d": 0.66, "Ir 5d": 0.45, "Si 3p": 0.2}}, "ground_state": {"method": "r²SCAN", "program": "our DFT code", "energy_above_hull_meV_per_atom": 70, "magnetic_order": "none"}, "notes_on_the_results": {"notes": ["Within 1.5 eV of the Fermi level the density of states, per eV and atom and averaged over about 0.1 eV, is highest (1.00) at the lower end of that range. Within 1.5 eV of the Fermi level it is lowest (0.22) at +0.40 eV."]}, "run_times": {"this_property": ["Our DFT code, r²SCAN single point with density of states (18 atoms, 400 k-points, 2,592-point k-mesh for the density of states): 2.3 min on 16 vCPUs (AMD EPYC)."]}}